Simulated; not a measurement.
{"formula": "Sr2Cu2SeSF2", "space_group": "P4mm", "property": "band gap under pressure", "method": {"name": "r²SCAN, from cells of slightly less and more volume with the shape and atoms relaxed, at 0 K", "program": "dft", "known_error": "In our tests of r²SCAN on nine mostly stiff crystals without moments, the gap's dE/d ln V was on average 1.0 eV from the measured one and its dE/dP 7 meV per GPa, though a soft crystal's error per GPa can be many times that."}, "notes": ["The remaining notes are on the crystal's structure and ground state.", "r²SCAN puts Cu's and Ag's filled d levels too high, so such a compound's gap is typically 0.6 to 1.1 eV too narrow, and can close."], "structure": {"cell": {"a": 3.991, "c": 8.773}, "sites": [["Sr", "1a", 0, 0, 0], ["Sr", "1b", 0.5, 0.5, 0.3293], ["Cu", "2c", 0.5, 0, 0.6815], ["Se", "1a", 0, 0, 0.5036], ["S", "1b", 0.5, 0.5, 0.8316], ["F", "2c", 0.5, 0, 0.164]], "relaxed_in": "r²SCAN", "starting_structure": "a calculated one from the Open Quantum Materials Database"}, "values": {"gap_slope_with_pressure_meV_per_GPa": 73.4, "gap_slope_with_log_volume_eV": -5.11, "least_direct_gap_slope_with_log_volume_eV": -5.11, "hydrostatic_bulk_modulus_GPa": 69.6}, "ground_state": {"method": "r²SCAN", "program": "dft", "energy_above_hull_meV_per_atom": 2, "band_gap_eV": 1.89, "magnetic_order": "none"}, "notes_on_the_results": {"notes": ["With 2% less and more volume (steps of 0.02 in ln V), and the shape and atoms relaxed, the pressure changes by +1.45 and −1.33 GPa, which is a bulk modulus of 69.6 GPa. Each 1% of volume changes a by 0.29% and c by 0.42%.", "The r²SCAN gap changes by +103 meV when squeezed and by −101 meV when stretched, so dE/d ln V is −5.11 eV and dE/dP is 73.4 meV per GPa.", "The gap stays direct, so the least direct gap has nearly the same slope."]}, "run_times": {"this_property": ["r²SCAN relaxation in a fixed cell, 5 runs (8 atoms, 294 k-points): from 23 s (1 step) to 42 s (4 steps) on 4 vCPUs (AMD EPYC), summing to 2.7 min.", "r²SCAN single point with band energies, 3 runs (8 atoms, 64 k-points, bands at 24 k-points): 12 to 13 s each on 4 vCPUs (AMD EPYC), summing to 38 s.", "Together these used 13 vCPU-minutes."]}}